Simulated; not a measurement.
{"formula": "Cu3MgTe4", "space_group": "P-43m", "property": "optical response and colour of a metal", "method": {"name": "r²SCAN", "program": "dft", "known_error": "In our tests on 21 metals, its reflectance near 633 nm missed the measured one by 4 percentage points in the median, but by 19 to 28 in copper, TiN and AuAl₂, and in an earlier test by 38 in VN."}, "notes": ["The spectrum is that of independent particles, without local fields or spin–orbit coupling. The free electrons' damping isn't calculated, but taken as 0.1 eV. The transitions between bands are smeared by 0.1 eV, and their lifetimes, which would smooth peaks and dips, are left out.", "A reflectance is a flat surface's at normal incidence, and the colour is that of its mirror reflection in daylight. They and ε are means over polarisations. The film is free-standing and has that mean ε, and the sunlight is AM1.5G. The sphere is far smaller than the wavelength, and a value for a range is a mean over photon energy. The dip is the lowest clear local minimum from 390 to 750 nm, and its place is only rough.", "r²SCAN puts the filled d bands of Cu too high, so any transitions from them begin too low, in a true metal by some tenths of an eV.", "The lowest plasmon is taken as the first energy at which ε₁ rises through zero with an ε₂ under 2, or under 5 if that zero is sharp. The strongest peak of energy loss can lie far higher."], "values": {"unscreened_plasma_energy_of_free_electrons_eV": 3.97, "lowest_plasmon_eV": 2.25, "interband_onset_eV": null, "width_of_clear_window_above_plasmon_eV": 0.0, "reflectance_percent": {"450 nm": 9, "550 nm": 16, "633 nm": 60, "650 nm": 66}, "permittivity_at_633_nm": {"ε1": -2.4, "ε2": 1.5}, "dip_in_reflectance": {"wavelength_nm": 510, "reflectance_percent": 5}, "interband_ε2": {"0.5 eV": 84, "0.75 eV": 27, "1 eV": 8.4, "1.25 eV": 4.1, "1.5 eV": 2.2, "2 eV": 1.3, "3 eV": 0.84, "5 eV": 13}, "plasmonic_quality_−ε1/ε2_at_633_nm": 1.5, "colour_CIELAB": {"L*": 57, "a*": 41, "b*": 38, "C*": 56}, "sunlight_absorbed_by_an_opaque_piece_percent": 41, "daylight_through_a_10_nm_film_percent": 87, "absorption_of_a_small_sphere_in_water_um2_per_um3": {"400 to 700 nm": 31, "700 to 1350 nm": 12}, "mean_interband_ε2_from_800_to_2500_nm": 19}, "structure": {"cell": {"a": 5.828}, "sites": [["Cu", "3c", 0, 0.5, 0.5], ["Mg", "1b", 0.5, 0.5, 0.5], ["Te", "4e", 0.2275, 0.2275, 0.2275]], "relaxed_in": "r²SCAN", "starting_structure": "a calculated one from the Alexandria database"}, "ground_state": {"method": "r²SCAN", "program": "dft", "energy_above_hull_meV_per_atom": 108, "magnetic_order": "none"}, "notes_on_the_results": {"notes": ["With the transitions between bands, the lowest plasmon lies at 2.25 eV, where the mean ε₁ rises through zero and ε₂, with the free electrons' part, is 1.2.", "Up to 8 eV, the mean ε₂ of the transitions between bands has a local peak of 22 at 4.7 eV. It is already over 1 at 0.3 eV, the lowest energy that is looked at, so no onset is given. But it falls under 1 higher up. Counting only energies below 5 eV, it stays there longest from 2.90 eV, and that stretch ends at 3.19 eV. It is over 1 at the plasmon, so no clear window, in which it would stay under 1, opens there.", "Between 0.5 and 5 eV, a small sphere of it in water absorbs with its most prominent peak at 1.86 eV, where its cross-section for each volume is 126 μm² per μm³ and ε is −3.4 + 1.6i. The sphere's plasmon needs ε₁ near −3.5 and a small ε₂."]}, "run_times": {"this_property": ["r²SCAN single point with independent-particle optics (8 atoms, 500 k-points, 123 bands, k·p interpolation between the k-points): 37 s on 4 vCPUs (AMD EPYC)."]}}